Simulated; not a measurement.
{"material": "amorphous Ge₃₆Te₃₉S₂₅", "nominal_atomic_percent": {"Ge": 36.0, "S": 25.0, "Te": 39.0}, "how_its_cells_were_made": "A learned potential (a NEP) cooled 6 melts of about 100 atoms (starting temperature 1200 K) at 0.7 K/ps, under 0.3 GPa, and another, PET-MAD, annealed them. VASP, in r²SCAN+rVV10 without spin, then relaxed each glass's atoms and volume at 0 K. The melts were cooled under a load, which was chosen to bring six trial glasses near their measured densities. So fast a quench leaves more disorder than a real glass has, and the composition may really crystallise or unmix.", "cell": "Number 2 of 6. One cell's values scatter about the glass's.", "atoms_in_the_cell": {"Ge": 36, "S": 25, "Te": 39}, "structure": {"method": "A learned potential's quench, last relaxed in r²SCAN+rVV10 by our DFT code.", "cubic_cell_side_angstrom": 14.505, "positions_angstrom": {"Ge": [[5.99, 6.15, 1.92], [7.3, 9.94, 2.76], [1.06, 2.06, 3.58], [6.33, 14.34, 13.69], [3.72, 12.68, 11.48], [9.06, 4.74, 0.93], [2.08, 12.13, 9.63], [4.47, 12.48, 2.67], [6.35, 13.05, 11.48], [12.0, 7.44, 0.56], [14.03, 9.08, 3.23], [12.2, 6.92, 5.25], [7.82, 1.4, 6.73], [9.91, 4.33, 7.22], [7.64, 13.59, 3.29], [12.87, 10.64, 8.71], [12.1, 11.05, 0.95], [10.97, 7.59, 9.58], [3.22, 4.2, 3.75], [4.92, 2.82, 8.14], [3.76, 5.18, 10.68], [3.89, 1.66, 11.21], [13.8, 13.66, 2.41], [8.19, 10.09, 10.46], [9.11, 2.03, 12.39], [6.09, 9.67, 9.18], [2.71, 8.85, 10.37], [13.31, 3.2, 6.48], [7.71, 0.36, 10.1], [10.59, 0.38, 8.05], [14.0, 14.0, 8.18], [5.89, 10.91, 6.08], [11.19, 14.15, 0.45], [2.53, 11.22, 3.46], [7.99, 6.85, 8.19], [12.53, 3.61, 14.06]], "S": [[2.53, 0.09, 11.91], [3.3, 1.94, 3.86], [4.83, 9.13, 10.99], [12.12, 10.29, 3.04], [4.83, 0.89, 9.28], [12.42, 9.35, 14.02], [14.19, 1.46, 5.25], [7.89, 13.98, 7.86], [11.2, 3.42, 5.63], [10.23, 12.0, 0.34], [5.76, 11.0, 1.55], [7.22, 4.25, 2.11], [2.48, 3.31, 10.74], [1.02, 4.25, 3.33], [7.48, 11.23, 12.26], [8.76, 2.72, 8.32], [6.12, 8.14, 7.55], [5.37, 11.58, 8.35], [0.47, 0.97, 1.7], [2.03, 10.12, 8.65], [3.86, 5.47, 2.0], [5.88, 2.33, 6.2], [13.81, 12.44, 0.5], [8.45, 5.62, 6.19], [11.7, 14.13, 2.84]], "Te": [[3.76, 5.56, 13.27], [6.12, 4.59, 9.67], [8.68, 4.66, 12.93], [8.54, 0.89, 0.34], [2.59, 3.64, 7.35], [11.81, 1.91, 12.29], [12.3, 5.99, 12.92], [9.08, 7.88, 11.44], [3.52, 9.78, 5.29], [9.73, 7.2, 1.97], [13.22, 8.5, 10.39], [2.95, 11.47, 13.67], [11.13, 3.42, 1.81], [0.59, 12.69, 4.44], [6.7, 7.66, 3.93], [5.37, 13.41, 4.93], [1.33, 9.52, 12.47], [5.64, 2.28, 12.98], [10.24, 13.71, 10.62], [2.16, 6.61, 9.25], [0.61, 3.49, 14.18], [10.04, 11.34, 8.94], [14.0, 12.58, 10.44], [13.2, 1.93, 8.83], [0.89, 6.15, 13.25], [14.08, 8.87, 5.8], [9.13, 0.94, 4.6], [3.85, 5.54, 5.84], [5.93, 7.46, 14.14], [13.54, 6.62, 2.48], [8.87, 11.34, 4.2], [14.2, 5.67, 6.44], [1.58, 9.51, 1.76], [8.37, 9.08, 0.44], [12.18, 13.01, 6.63], [2.03, 13.77, 7.61], [11.1, 4.99, 9.44], [10.15, 8.67, 7.38], [4.26, 14.32, 0.83]]}}, "density": {"method": "The volume that VASP's r²SCAN+rVV10 gave after the learned potential's quench.", "known_error": "It was about 4% under the measured density in 32 chalcogenide glasses and films.", "g_per_cm3": 4.57}, "thermal_conductivity": {"method": "Calculated by the harmonic theory of Allen and Feldman, in r²SCAN+rVV10 without spin, by our plane-wave PAW DFT code. That relaxed the cell's atoms again at its volume, to 0.003 eV/Å, and found its force constants by perturbation theory, at 300 eV and Γ. They were interpolated to 4×4×4 wavevectors, with the long-ranged forces of the Born charges. A mode's diffusivity sums its couplings to the others by the heat flux, and we gave that sum's delta function a Gaussian's standard deviation of 0.41 meV, which is four spacings of the lower half of the modes. The modes have Bose–Einstein statistics, and the structure is frozen at every temperature. Anharmonicity, the long free paths of sound waves, any electrons' heat and a film's interfaces are left out.", "known_error": "It usually reads low, and it failed its check on changes. For about 35 chalcogenide glasses and films at room temperature, it gave a median of about 0.75 of the measured value, and 0.6 to 1.15 for eight in ten. Most bulk selenides read about 0.7, as did Ge₂Sb₂Te₅, the best-measured film, while one laboratory's films and two Te-rich glasses mostly read high. It followed the changes among bulk Ge–Ga–Se glasses, but among like tellurides it did worse than assuming none. Other temperatures are unchecked, and many such glasses soften or crystallise below 600 K.", "at_300_k_w_per_m_k": 0.161, "along_x_y_and_z_at_300_k_w_per_m_k": [0.17, 0.196, 0.116], "by_temperature_w_per_m_k": {"100 K": 0.145, "150 K": 0.154, "200 K": 0.157, "250 K": 0.159, "300 K": 0.161, "400 K": 0.162, "500 K": 0.162, "600 K": 0.163}}, "dielectric_response": {"method": "Perturbation theory in r²SCAN+rVV10 by our DFT code, on one shifted k-point, with the ions' part from the harmonic modes at Γ. One soft mode can dominate that part in a cell.", "known_error": "These weren't checked against measurements, and defect levels in a quenched cell's gap can inflate them. In 99 chalcogenide cells the electronic constant was a median 6% above that of a method in VASP, and the static one 9%. In this cell, the program warned that the k-points may be too few for this response.", "electronic_dielectric_constant": 11.5, "static_dielectric_constant": 22.1, "mean_born_charges_e": {"Ge": 2.32, "S": -2.0, "Te": -0.86}}, "run_times": ["r²SCAN+rVV10 relaxation, perturbation theory with a field and Allen–Feldman sums in our DFT code (100 atoms): 1,153 s on 16 vCPUs (AMD EPYC)."]}